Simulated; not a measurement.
{"formula": "RhPd4Pt4", "space_group": "I4/mmm", "property": "plasma frequency and Fermi velocity", "method": {"name": "r²SCAN", "program": "The DFT code and BoltzTraP2 26.3.1", "known_error": "In our tests on 28 metals, its plasma frequencies missed the measured ones by 13% in the median and were mostly too high, most of all in the magnets Fe and FeSn, at 1.7 and 2.6 times the measured."}, "notes": ["BoltzTraP2 interpolated the bands from 7017 irreducible k-points. The sums over the Fermi surface are at 300 K, without spin–orbit coupling. The plasma frequency is Drude's, unscreened. All electrons are taken to have one mean free path λ, which isn't calculated. Correlations that make electrons heavier are left out.", "These are the figures of the magnetic order that is given, and can change much with that order.", "The remaining notes are on the crystal's structure and ground state.", "The magnetic orders were compared without spin–orbit coupling, which is strong on Rh, and can change which is lowest.", "r²SCAN can give a metal moments that are too large, or that the real one lacks, and can choose the wrong order."], "structure": {"cell": {"a": 8.317, "c": 3.908}, "sites": [["Rh", "2a", 0, 0, 0], ["Pd", "8i", 0.3313, 0, 0], ["Pt", "8h", 0.3348, 0.3348, 0]], "relaxed_in": "r²SCAN", "starting_structure": "a calculated one from the Alexandria database"}, "values": {"plasma_frequency_eV": 6.25, "rms_fermi_velocity_1e5_m_per_s": 4.33, "resistivity_times_mean_free_path_1e-16_ohm_m2": 6.55, "lowest_plasma_frequency_eV": 6.14, "highest_plasma_frequency_eV": 6.46, "resistivity_times_mean_free_path_along_best_axis_1e-16_ohm_m2": 6.04, "resistivity_times_mean_free_path_along_worst_axis_1e-16_ohm_m2": 6.84, "spin_polarisation_of_current_percent": 5}, "ground_state": {"method": "r²SCAN", "program": "dft", "energy_above_hull_meV_per_atom": 23, "magnetic_order": "ferromagnetic"}, "notes_on_the_results": {"notes": ["The plasma frequency is 6.14 eV in the ab plane and 6.46 along c, with a root mean square of 6.25.", "The resistivity times λ is 6.84 × 10⁻¹⁶ Ω m² in the ab plane and 6.04 along c, with a harmonic mean of 6.55.", "The mean plasma frequency is 4.52 eV for the majority spin and 4.31 eV for the minority spin, which add in squares. In these sums the two spins have 0.31 and 0.89 states per eV and atom, with root-mean-square velocities of 6.20 and 3.46 × 10⁵ m/s. With one relaxation time, the current's spin polarisation is 5%, in favour of the majority spin."]}, "run_times": {"this_property": ["r²SCAN single point with band energies, 33 runs (9 atoms, 648 k-points, spin-polarised): from 16 s (bands at 78 k-points) to 38 s (bands at 320 k-points) on 16 vCPUs, summing to 14 min.", "BoltzTraP2, band interpolation and Boltzmann transport, 5 runs (9 atoms, 22 bands): from 30 s (78 irreducible k-points) to 64 s (2,418 irreducible k-points) on 4 vCPUs (Intel Xeon), summing to 3.3 min.", "BoltzTraP2, band interpolation and Boltzmann transport (9 atoms, 22 bands, 7,017 irreducible k-points): 4.7 min on 32 vCPUs (AMD EPYC).", "Together these used 6.5 vCPU-hours."]}}